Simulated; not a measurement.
{"formula": "KCoF3", "space_group": "Pm-3m", "property": "relaxed structure and ground state", "method": {"name": "r²SCAN+rVV10", "program": "dft", "in_general": "The crystal is relaxed with density functional theory in a plane-wave PAW code, using r²SCAN+rVV10, with spin. That is r²SCAN, a meta-GGA functional, with the nonlocal rVV10 term for dispersion forces. DFT starts from a learned potential's guess (PET-MAD or PET-OMat) where that lies near the starting structure, and from the starting structure too where the guess goes far. A few collinear magnetic orders are tried wherever a moment survives, and the relaxation keeps the starting symmetry unless such an order lowers it. All this is at 0 K, for perfectly ordered crystals, without zero-point energy, spin–orbit coupling or a Hubbard U."}, "caution": "Some of these results are doubtful; see the notes after them.", "structure": {"cell": {"a": 4.032}, "sites": [["K", "1a", 0, 0, 0], ["Co", "1b", 0.5, 0.5, 0.5], ["F", "3c", 0, 0.5, 0.5]], "relaxed_in": "r²SCAN+rVV10", "starting_structure": "a measured one from the Crystallography Open Database", "before_relaxation": {"space_group": "Pm-3m", "cell": {"a": 4.071}, "sites": [["K", "1a", 0, 0, 0], ["Co", "1b", 0.5, 0.5, 0.5], ["F", "3c", 0, 0.5, 0.5]]}}, "values": {"volume_Å3_per_atom": 13.11, "density_g_per_cm3": 3.93, "formation_energy_eV_per_atom": -2.652, "cohesive_energy_eV_per_atom": 4.37, "band_gap_eV": 1.81, "least_direct_gap_eV": 1.81, "magnetic_order": "antiferromagnetic", "net_spin_moment_μB_per_formula_unit": 0.0, "largest_atomic_spin_moment_μB": 2.57}, "measured": ["Measured at an unlisted temperature: a = 4.071 Å (Knox, Acta Crystallographica 14, 583, 1961; COD 2310428). The relaxed volume is 2.9% smaller."], "notes_on_the_results": {"notes": ["Relaxed KCoF₃: space group Pm-3m, 5 atoms in the primitive cell, 13.11 Å³ per atom, 3.93 g/cm³", "Neighbours: K has 12 F at 2.85 Å [KF₁₂ cuboctahedron]. Co has 6 F at 2.02 Å [CoF₆ octahedron]. F has 2 Co at 2.02 Å (180° apart) and 4 K at 2.85 Å. The shortest K–Co distance is 3.49 Å.", "Formation energy: −2.652 eV per atom, from bcc K (space group Im-3m), ferromagnetic fcc Co (space group Fm-3m, lower in r²SCAN+rVV10 than its usual form) and F₂ molecules.", "Magnetism: antiferromagnetic, with no net moment. Spins are opposed in all of the Co–Co pairs at 4.03 Å and in none at 5.70 Å. The spins form alternating (111) layers, 2.3 Å apart. The pairs that F bridges at over 140° are Co–F–Co at 4.03 Å (180°), all opposed. The moments within atomic spheres, whose radii are about 0.4 of each atom's shortest bond and so grow with it, are Co ±2.57 μB.", "This is the lowest state found from 19 collinear starts. On one structure close to the final one, rougher runs with fewer k-points give the states these energies in meV per Co, by the share of Co–Co pairs that are opposed: this order (all at 4.03 Å), −473; 2/3 at 4.03 Å, −446; 1/3 at 4.03 Å, −54; parallel, 0. With the full k-points, this state lies 167 meV per Co below parallel spins. Its orbitals stay ordered only under a strain of 1.5%, more than they cause, so that was kept, and its energy is a little above its minimum. In the list, the states at −54 and 0 are metals.", "The starting symmetry leaves electrons in a partly filled degenerate level, so strains that split it were tried too, and led to this state. Parallel spins weren't found with it split alike, so the difference between the two isn't a coupling of spins alone, and isn't counted as one.", "That distortion strains the crystal by up to 1.5%, which is averaged out in the structure above.", "Band gap (r²SCAN+rVV10): 1.81 eV, direct. That is in the zone of the magnetic cell, which is twice as large as the crystal's primitive cell and folds its bands."]}, "run_times": {"this_calculation": ["r²SCAN+rVV10 single point, 29 runs: from 2 s (5 atoms, 7×7×7 k-mesh, light settings) to 2.2 min (10 atoms, 108 k-points, spin-polarised, light settings) on 4 vCPUs (AMD EPYC), summing to 7.0 min.", "r²SCAN+rVV10 single point (10 atoms, 648 k-points, spin-polarised): 9 s on 16 vCPUs (AMD EPYC).", "r²SCAN+rVV10 relaxation, 2 runs (spin-polarised): 27 s (5 atoms, 9×9×9 k-mesh, 5 steps) and 37 s (10 atoms, 4×4×4 k-mesh, 7 steps) on 4 vCPUs (AMD EPYC).", "r²SCAN+rVV10 relaxation, 4 runs (10 atoms, spin-polarised): from 32 s (300 k-points, 2 steps) to 61 s (4×4×4 k-mesh, 11 steps) on 16 vCPUs (AMD EPYC), summing to 3.4 min.", "r²SCAN+rVV10 single point with band energies, 2 runs (10 atoms, 7×7×7 k-mesh, spin-polarised): 8 s (bands at 26 k-points) and 11 s (bands at 61 k-points) on 16 vCPUs (AMD EPYC).", "Together these used 94 vCPU-minutes."]}}